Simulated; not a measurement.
{"formula": "MoCr4Ir", "space_group": "F-43m", "property": "altermagnetism and spin splitting", "method": {"name": "r²SCAN", "program": "The DFT code and BoltzTraP2 26.3.1", "known_error": "Its classing of a given order agreed with a second analysis for all 137 antiferromagnets in our tests, and r²SCAN overstated the largest splitting by 40% in the one metal that we set against photoemission (Yang et al., arXiv:2405.12575)."}, "notes": ["The remaining notes are on the crystal's structure and ground state.", "r²SCAN puts the magnetic metals Cr, Fe and Co too low in energy beside many of their compounds, so one that has been made can seem unstable, most of all where that element is among its competing phases."], "caution": "The crystal's structure or ground state is in some doubt; see the notes after the results.", "values": {"is_altermagnet": true, "largest_spin_moment_within_a_sphere_μB": 0.42, "wave_type": "d", "mean_splitting_in_the_top_1_eV_of_filled_states_eV": 0.073, "mean_splitting_in_the_bottom_1_eV_of_empty_states_eV": 0.13, "largest_splitting_in_those_filled_states_eV": 0.532, "largest_spin_polarisation_of_a_current_percent": 21, "is_clearly_below_other_sorts_of_order": false, "best_other_order_less_best_altermagnet_meV_per_magnetic_atom": 1.1}, "structure": {"cell": {"a": 6.696}, "sites": [["Mo", "4a", 0, 0, 0], ["Cr", "16e", 0.6265, 0.6265, 0.6265], ["Ir", "4c", 0.25, 0.25, 0.25]], "relaxed_in": "r²SCAN", "starting_structure": "a calculated one from the Alexandria database"}, "ground_state": {"method": "r²SCAN", "program": "dft", "energy_above_hull_meV_per_atom": 268, "magnetic_order": "antiferromagnetic", "kind_of_order_is_decided_in_this_method": false}, "notes_on_the_results": {"notes": ["In the calculated order, spins are opposed in 2/3 of the Cr–Cr pairs at 2.34 Å and in 2/3 at 2.40 Å. The real crystal's pattern can be another.", "It is an altermagnet, of d-wave type. No translation or inversion takes one spin's atoms to the other's, but a fourfold rotoinversion does. So the two spins' bands are split, with a sign that changes across two surfaces through Γ. Of the orders that were searched, the best that isn't an altermagnet lies within 4 meV per Cr of it, which is too close to rank. An order that alternates from cell to cell is no altermagnet. For each of the 3 distinct ways to double the cell, the one that is most like this order was also run, with no atom moved from this order's own relaxed structure. The lowest of those, which alternates across the (100) planes, lies within 4 meV per Cr of it, which is too close to rank. Its moments died away in that run. Of the others, 1 couldn't be compared, since it turned into an altermagnet as the electrons converged. One more start in a doubled cell had only some of the spins alternate. Its cell and atoms were relaxed, after which its last run ends as an altermagnet, and isn't counted. The energy that is given for the best other order counts the lowest of the doubled cells too.", "The splittings leave out spin–orbit coupling, and are between each band and the same band of the other spin at its k-point. A mean splitting is over a mesh of 1,009 k-points that is skewed to keep off the planes where symmetry allows no splitting. The largest splitting found in the top 1 eV of the filled states is 0.53 eV, between −0.20 and +0.33 eV from the Fermi level, at L. Bands are paired in order of energy, which understates a splitting where they cross. By BoltzTraP2, at 300 K and with one relaxation time for both spins, a current is polarised by up to 21%, one way along [0 1 1] and the other way along [0 1 −1].", "The remaining notes are on the crystal's structure and ground state.", "The magnetic order is undecided, since the lowest states are too close to rank with confidence. DFT often gives a metal weak moments that the real one lacks, so this one's may not be real.", "In its magnetic order, a distortion strains the crystal by up to 0.5%, which is averaged out in the structure that is given."]}, "run_times": {"this_property": ["r²SCAN single point with band energies (6 atoms, 11×11×11 k-mesh, bands at 504 k-points, spin-polarised): 51 s on 16 vCPUs (Intel Xeon).", "BoltzTraP2, band interpolation and Boltzmann transport for one spin (6 atoms, 7 bands, 428 irreducible k-points): 3 s on 16 vCPUs (Intel Xeon).", "r²SCAN single point, 5 runs (spin-polarised): from 36 s (6 atoms, 8×8×8 k-mesh) to 99 s (12 atoms, 256 k-points) on 4 vCPUs (Intel Xeon), summing to 6.6 min.", "r²SCAN single point (12 atoms, 256 k-points, spin-polarised): 91 s on 16 vCPUs (Intel Xeon).", "r²SCAN relaxation, 2 runs (12 atoms, 256 k-points, spin-polarised): 22 min (5 steps) and 60 min (10 steps) on 16 vCPUs (Intel Xeon).", "r²SCAN relaxation, with its SCF unconverged (12 atoms, 256 k-points, spin-polarised): 7.4 min on 16 vCPUs (Intel Xeon).", "r²SCAN single point (12 atoms, 256 k-points, spin-polarised): 83 s on 4 vCPUs (Intel Xeon).", "Together these used 25 vCPU-hours."]}}